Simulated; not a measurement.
{"formula": "AgCrTiSe4", "space_group": "Ima2", "property": "Bader charges", "method": {"name": "r²SCAN, with Bader's analysis of the density", "program": "our DFT code", "known_error": "In our tests on over 100 crystals, our DFT code's and VASP's mean charges of an element differed by 0.01 e in the median, and by about 0.3 e at most, in perchlorates, where our DFT code's match a calculation with all the electrons."}, "notes": ["A Bader charge is not an oxidation state: in a salt it's usually smaller, and in an alloy it also counts how the atoms share the space.", "Our own script averages the atoms' charges, and gives any maximum of the density on a bond between two like atoms of a non-metal or metalloid to those atoms.", "The remaining notes are on the crystal's structure and ground state.", "r²SCAN can choose the wrong magnetic order, or give one to a crystal that really has none."], "caution": "The crystal's structure or ground state is in some doubt; see the notes after the results.", "values": {"mean_charges_e": {"Ag": 0.37, "Cr": 1.27, "Ti": 1.75, "Se": -0.85}, "mean_basin_volumes_Å3": {"Ag": 22.5, "Cr": 11.1, "Ti": 10.0, "Se": 28.3}}, "structure": {"cell": {"a": 7.717, "b": 10.744, "c": 7.555}, "sites": [["Ag", "4b", 0.25, 0.1236, 0], ["Cr", "4a", 0, 0, 0.4944], ["Ti", "4b", 0.25, 0.746, 0.2248], ["Se", "4b", 0.25, 0.5104, 0.2183], ["Se", "4b", 0.25, 0.5143, 0.7736], ["Se", "8c", 0.0214, 0.7386, 0.9888]], "relaxed_in": "r²SCAN", "starting_structure": "a calculated one, made by putting other elements into a structure from the Materials Project or the Crystallography Open Database and relaxing it with the learned potential PET-OMat"}, "ground_state": {"method": "r²SCAN", "program": "our DFT code", "energy_above_hull_meV_per_atom": 12, "magnetic_order": "antiferromagnetic"}, "notes_on_the_results": {"notes": ["The remaining notes are on the crystal's structure and ground state.", "Calculated moments can open a gap as narrow as this crystal's in one that is really a metal, as r²SCAN's do in TaSe₂, though a real gap may also be wider."]}, "run_times": {"this_property": ["Our DFT code, r²SCAN single point with Bader charges (28 atoms, 64 k-points, spin-polarised): 2.3 min on 16 vCPUs (AMD EPYC)."]}}